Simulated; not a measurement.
{"formula": "ScRhIr6", "space_group": "Fm-3m", "property": "relaxed structure and formation energy", "method": {"name": "r²SCAN", "program": "dft", "known_error": "On alloys and other crystals with few anions or none in our tests, it missed measured formation enthalpies by 0.05 eV per atom and volumes by 1.5% on average. Its competing phases and elements may have used one too. Put on one zero, their energies agreed within 0.13 meV per atom in nine of ten, but about one magnetic run in fifty ended in another state."}, "notes": ["A learned potential took the relaxation's first steps, and DFT finished it. No distortion of lower symmetry was looked for, except any that an order of spins or orbitals brings, so the crystal may be unstable against one.", "The values with spin–orbit coupling rest on a further run, with no atom moved. All the others leave it out.", "The hull is built from a list of measured and predicted phases of these elements, in the same method. Most of those were relaxed by a learned potential and then loosely by DFT, which in a few left the potential's cell as it was.", "In our tests the cohesive energies of 22 transition metals missed by 0.4 eV per atom on average, and a compound carries its elements' errors in proportion.", "The states at the Fermi level are averaged over about 0.1 eV.", "The formation energy is relative to hcp Sc (ferromagnetic in r²SCAN, unlike the real metal; the moments lower that metal by about 40 meV per Sc atom), fcc Rh and fcc Ir.", "Our list of phases has no other structure of this formula, so none was compared."], "structure": {"cell": {"a": 7.741}, "sites": [["Sc", "4a", 0, 0, 0], ["Rh", "4b", 0.5, 0.5, 0.5], ["Ir", "24d", 0, 0.25, 0.25]], "relaxed_in": "r²SCAN", "before_relaxation": {"source": "a calculated one from the Open Quantum Materials Database", "space_group": "Fm-3m", "cell": {"a": 7.794}, "sites": [["Sc", "4a", 0, 0, 0], ["Rh", "4b", 0.5, 0.5, 0.5], ["Ir", "24d", 0, 0.25, 0.25]]}}, "values": {"formation_energy_eV_per_atom": -0.372, "energy_above_hull_meV_per_atom": 17, "cohesive_energy_eV_per_atom": 6.9, "band_gap_eV": 0.0, "states_at_fermi_level_per_eV_per_atom": 0.65, "unenhanced_sommerfeld_coefficient_mJ_per_K2_per_mol_of_atoms": 1.53, "density_g_per_cm3": 18.63, "volume_Å3_per_atom": 14.5, "magnetic_order": "none", "formation_energy_with_spin_orbit_eV_per_atom": -0.371, "band_gap_with_spin_orbit_eV": 0.0, "states_at_fermi_level_with_spin_orbit_per_eV_per_atom": 0.69, "dimensions_of_bonding": 3, "is_polar": false, "nearest_neighbours_Å": {"Rh–Ir": 2.74, "Sc–Ir": 2.74}, "neighbours": {"Sc": "12 Ir at 2.74 Å [cuboctahedron]", "Rh": "12 Ir at 2.74 Å [cuboctahedron]", "Ir": "2 Sc at 2.74 Å, 2 Rh at 2.74 Å and 8 Ir at 2.74 Å [cuboctahedron]"}, "shortest_distances_of_other_pairs_Å": {"Sc–Rh": 3.87}, "lowest_mixture_of_other_formulas": [{"formula": "ScIr7", "space_group": "Fm-3m", "share_of_atoms": 0.833, "formation_energy_eV_per_atom": -0.389, "structure_is_from": "Alexandria"}, {"formula": "ScRh6Ir", "space_group": "Fm-3m", "share_of_atoms": 0.167, "formation_energy_eV_per_atom": -0.389, "structure_is_from": "OQMD"}], "energy_above_that_mixture_meV_per_atom": 17}, "notes_on_the_results": {"notes": ["The relaxed crystal is itself among the listed phases, one from OQMD.", "No lower state came from starting with parallel or opposed spins."]}, "run_times": {"relaxation_and_ground_state": ["The learned potential PET-MAD, first guess at the structure, which DFT may not use (8 atoms): 9 s on 4 vCPUs (AMD EPYC).", "r²SCAN single point, 14 runs (8 atoms): from 4 s (8×8×8 k-mesh, light settings) to 12 s (7×7×7 k-mesh, spin-polarised, light settings) on 4 vCPUs (AMD EPYC), summing to 1.7 min.", "r²SCAN single point, 2 runs (16 atoms, spin-polarised, light settings): 7 s (216 k-points) and 9 s (256 k-points) on 16 vCPUs (AMD EPYC).", "r²SCAN relaxation (8 atoms, 7×7×7 k-mesh, 5 steps): 7 s on 4 vCPUs (AMD EPYC).", "r²SCAN single point with band energies (8 atoms, 7×7×7 k-mesh, bands at 72 k-points): 11 s on 4 vCPUs (AMD EPYC).", "r²SCAN single point with density of states (8 atoms, 6×6×6 k-mesh, 12×12×12 k-mesh for the density of states): 9 s on 4 vCPUs (AMD EPYC).", "r²SCAN+SOC single point with density of states (8 atoms, 6×6×6 k-mesh, 12×12×12 k-mesh for the density of states): 10 s on 16 vCPUs (AMD EPYC).", "Together these used 16 vCPU-minutes."]}}